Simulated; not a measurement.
{"formula": "KTb2CuS4", "space_group": "Cmcm", "property": "orbital make-up of the electronic states", "method": {"name": "r²SCAN, with Löwdin's projections of the states", "program": "our DFT code", "known_error": "In our tests on 61 crystals, our DFT code and VASP agreed within 0.05 eV on a centre and 1 point on a share nine times in ten, but another choice of orbitals often changes a share by 10 to 60% of itself, and typically moves a centre by 0.1 eV, or by 0.3 for an early metal's d and 0.7 for a metal's p."}, "notes": ["Our DFT code projects the states on free atoms' orbitals, made orthogonal by Löwdin's method, and our own script averages over energy, so counts and shares are approximate.", "A shell's centre is the mean energy of the middle 80% of its filled states, over all its element's atoms, and its marks are the means around their 10% and 90% points. Its count includes its share of the bonds, so a formally empty shell has one too.", "Energies are from the valence-band top, and states are counted down to −12 eV, or −17 for K 3p, Tb 5d and S 3p. A shell may have gaps between its marks, so its centre is a mean and needn't be a level. Weight in a distant band can pull a mark far out, and the centre too.", "The shares of the highest filled and the lowest empty state are means over any states that are degenerate with them. Those within 0.3 eV can differ, since a flatter band nearby can outweigh that state.", "The rest of the states lies in shells that aren't named, such as most elements' outer s, or in no orbital, as between the atoms. Most metals' empty p shells aren't projected on, so their neighbours' counts and shares take in part of that weight.", "The d shell of Tb is wide enough to take in part of the neighbours' states, so its weight in the filled states can be too high.", "The remaining notes are on the crystal's structure and ground state.", "Tb is calculated as trivalent, with its 4f electrons held in the core, so their moment and levels are left out. Its PAW file is pslibrary's, regenerated with an added f projector that was set by agreement with VASP.", "r²SCAN puts Cu's and Ag's filled d levels too high, so such a compound's gap is typically 0.6 to 1.1 eV too narrow, and can close."], "structure": {"cell": {"a": 3.96, "b": 13.501, "c": 13.713}, "sites": [["K", "4c", 0, 0.1085, 0.25], ["Tb", "8f", 0, 0.3655, 0.0628], ["Cu", "4c", 0, 0.8369, 0.25], ["S", "4a", 0, 0, 0], ["S", "4c", 0, 0.4303, 0.25], ["S", "8f", 0, 0.2632, 0.6121]], "relaxed_in": "r²SCAN", "starting_structure": "a measured one from the Crystallography Open Database"}, "values": {"filled_shells": {"K 3p": {"electrons_per_atom": 6.0, "centre_eV": -13.57, "lower_mark_eV": -13.8, "upper_mark_eV": -13.0}, "Tb 5d": {"electrons_per_atom": 1.9, "centre_eV": null, "lower_mark_eV": null, "upper_mark_eV": -1.4}, "Cu 3d": {"electrons_per_atom": 9.7, "centre_eV": -1.83, "lower_mark_eV": -3.6, "upper_mark_eV": -0.6}, "S 3p": {"electrons_per_atom": 4.9, "centre_eV": -2.93, "lower_mark_eV": -4.4, "upper_mark_eV": -1.0}}, "shares_within_0.3_eV_of_the_valence_band_top_percent": {"S 3p": 48, "Cu 3d": 45, "Tb 5d": 3, "the rest": 3}, "shares_within_0.3_eV_of_the_conduction_band_bottom_percent": {"Tb 5d": 78, "S 3p": 11, "Cu 3d": 2, "the rest": 9}, "shares_of_the_highest_filled_state_percent": {"S 3p": 51, "Cu 3d": 45, "Tb 5d": 2, "the rest": 2}, "shares_of_the_lowest_empty_state_percent": {"Tb 5d": 77, "S 3p": 10, "Cu 3d": 3, "the rest": 9}}, "ground_state": {"method": "r²SCAN", "program": "our DFT code", "energy_above_hull_meV_per_atom": 0, "magnetic_order_without_4f_moments": "none"}, "notes_on_the_results": {"notes": ["Part of Tb 5d lies far down, among the s bands, which pull its lower mark down to −12.2 eV, and can pull its centre too, which comes out at −4.07 eV, so neither is given as a value.", "The highest energy at which K 3p holds most of the states is −13.40 eV, with no empty range between that and the next filled states."]}, "run_times": {"this_property": ["Our DFT code, r²SCAN single point with density of states (16 atoms, 147 k-points, 900-point k-mesh for the density of states): 49 s on 16 vCPUs (AMD EPYC)."]}}